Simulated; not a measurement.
{"formula": "C9H10N2O", "space_group": "P-1", "property": "spin–orbit splittings at the band edges", "method": {"name": "r²SCAN with spin–orbit coupling", "program": "dft", "known_error": "In our tests on 11 semiconductors with no atom heavier than tellurium, r²SCAN's split-off energies were typically 5% under the measured ones (in Carrier and Wei, arXiv:cond-mat/0403409), while its gaps are usually too narrow, and its spin splittings have had only one test against measurement (Sakano et al., arXiv:1205.3005)."}, "notes": ["The bands, and so the gap, were made self-consistent with spin–orbit coupling, with no atom moved.", "The crystal has an inversion, which with time reversal keeps every level twofold, so no band's spins are split.", "Coordinates of k are in the reciprocal axes of the conventional cell.", "The remaining notes are on the crystal's structure and ground state.", "In a crystal of molecules, the gap in r²SCAN+rVV10 was typically 35 to 45% narrower than by G₀W₀ in our tests."], "structure": {"cell": {"a": 7.109, "b": 8.029, "c": 8.185, "alpha": 61.07, "beta": 67.19, "gamma": 86.29}, "sites": [["C", "2i", -0.0055, 0.4339, 0.3207], ["C", "2i", 0.0111, 0.2634, 0.3097], ["C", "2i", 0.119, 0.6031, 0.1599], ["C", "2i", 0.152, 0.2606, 0.1404], ["C", "2i", 0.1818, 0.0885, 0.1155], ["C", "2i", 0.2597, 0.6039, 0.9831], ["C", "2i", 0.3706, 0.2118, 0.5332], ["C", "2i", 0.4192, 0.4721, 0.7898], ["C", "2i", 0.4861, 0.6668, 0.6854], ["H", "2i", 0.0932, 0.8671, 0.5652], ["H", "2i", 0.1198, 0.5709, 0.5424], ["H", "2i", 0.0699, 0.9659, 0.2495], ["H", "2i", 0.1111, 0.7366, 0.1629], ["H", "2i", 0.1648, 0.1131, -0.0214], ["H", "2i", 0.2665, 0.3007, 0.5833], ["H", "2i", 0.277, 0.0979, 0.5484], ["H", "2i", 0.3372, 0.0527, 0.0978], ["H", "2i", 0.4505, -0.014, 0.7209], ["H", "2i", 0.461, 0.3622, 0.7475], ["O", "2i", 0.4821, 0.1283, 0.6585], ["N", "2i", 0.2736, 0.4311, 0.9797], ["N", "2i", 0.39, 0.747, 0.8047]], "relaxed_in": "r²SCAN+rVV10", "starting_structure": "a measured one from the Crystallography Open Database"}, "values": {"r²SCAN_gap_without_the_coupling_eV": 3.14, "r²SCAN_gap_with_the_coupling_eV": 3.14, "valence_top_at": "Γ", "conduction_bottom_at": "near k = (0.25, 0.42, 0.46)", "valence_spin_splitting_meV": 0, "valence_spin_splitting_coefficient_α_eV_Å": 0, "conduction_spin_splitting_meV": 0, "conduction_spin_splitting_coefficient_α_eV_Å": 0}, "ground_state": {"method": "r²SCAN+rVV10", "program": "dft", "energy_above_hull_meV_per_atom": 176, "magnetic_order": "none"}, "notes_on_the_results": {"notes": ["Without the coupling, neither edge is a threefold level that lies clear of the other bands, so no split-off energy is given.", "The remaining notes are on the crystal's structure and ground state.", "Its volume ends 8% smaller than in the measured structure from which it began. The calculation leaves out thermal and zero-point expansion."]}, "run_times": {"this_property": ["r²SCAN single point, 2 runs (44 atoms): 13 s (36 k-points) and 14 s (120 k-points) on 16 vCPUs (Intel Xeon).", "r²SCAN single point with band energies, 3 runs (44 atoms, 36 k-points): from 8 s (bands at 15 k-points) to 17 s (bands at 125 k-points) on 16 vCPUs (Intel Xeon), summing to 36 s.", "r²SCAN+SOC single point with band energies (44 atoms, 36 k-points, with a search for the band edges over many further k-points): 47 s on 16 vCPUs (Intel Xeon).", "Together these used 29 vCPU-minutes."]}}